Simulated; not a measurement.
{"property": "binding energies and charge levels of a defect pair", "host": "bixbyite Sc₂O₃", "formula": "Sc2O3", "space_group": "Ia-3", "defect": "Si on a site of Sc next to a vacancy of Sc", "symbol": "Si_Sc–v_Sc", "method": "The defects' values and the gaps are calculated by DFT, and not measured. The main ones are the hybrid HSE06's, with PBE0's and r²SCAN's beside them where those were obtained. The program is the DFT code (and for some runs version 0.2.0), a plane-wave PAW code, at 420 eV, with one mean-value k-point in each supercell. In every functional the cell is held at r²SCAN's lattice, and the host's sites and the distances between them are r²SCAN's. At each charge r²SCAN relaxed many starts in the small cell (sites, bonds made or broken, spins and random moves), and the best of those in the main cell. HSE06 then relaxed the best few at the charges that might be stable, with further starts where a carrier might settle on one atom. PBE0, whose gap is wider, relaxed HSE06's lowest states again. Charged cells have Kumagai and Oba's correction (Phys. Rev. B 89, 195205), by our own code, with the static permittivity. Band edges are the perfect crystal's in the same functional, a hybrid's from a coarse mesh plus r²SCAN's change to a fine one, and they aren't shifted to the measured gap. As a check of the size, r²SCAN's lowest structures were relaxed again in the large cell. There is no spin–orbit coupling, dispersion term or vibrational energy. Each run's spin is collinear and fixed. Open shells with no net spin were tried only on dangling bonds in a covalent crystal, or where some moments had turned over by themselves. Holes on separate anions were mostly tried only with parallel spins, so their net spin is undecided.", "known_error": "Against 60 measured levels of pairs, most of them in Si and none a deep one in an oxide, this method's HSE06 missed by 0.09 eV on average and by at most 0.42, so close levels or spins may be in the wrong order, and 14 of the 60 came out metastable or at or beyond a band's edge. Against 18 measured binding energies HSE06 missed by 0.21 eV on average and by at most 0.74, nearly always binding too strongly. Other functionals' values weren't checked against measurements. Levels in wide-gap oxides and nitrides are probably less sure, since they move with the share of exact exchange. The large cell moved about 95% of r²SCAN's levels and bindings by 0.09 eV or less, though it tends to move a layered host's further. Searching 61 defects again, with three times the random moves, found a lower state in HSE06 for 5 of them, by 0.2 to 0.5 eV, and at 7 of 183 stable charges.", "definitions": "The two parts are nearest neighbours of their kinds of site, and an interstitial lies beside its partner or on an atom beside it. A binding energy is the separate parts' energy less the pair's, so it's positive where they attract. At a fixed charge the parts share it in the cheapest way that their counted states allow, which may leave a hole (h⁺) or an electron (e⁻) to the crystal. At a given Fermi level each has its own stable charge, and electrons come and go at that level. A neutral defect is the lowest of its neutral state and its charged ones with their carriers given to the crystal, at the band's edge or self-trapped. Each charge has the lowest sites, shape and spin that were found for it, so a level may join states on unlike sites. Levels are thermodynamic. Stable charges, structures and unlabelled values are HSE06's. A level at or just beyond an edge is of a localised state, and may lie inside the real gap, above all where HSE06's is too narrow. Another functional's values are for the same charges, from its own valence band, and may lie outside its own gap. They're left out where no such state was obtained in it, or its lowest isn't counted. A state isn't counted if a carrier has over 30% of its weight spread on the far half of the atoms, so shallow, hydrogen-like levels are missing, and such a donor or acceptor shows as charged across the gap. Nor is one in which the host breaks down at an extreme charge, by joining its anions with more holes than the parts bring or by further atoms leaving their sites, though most that have a milder charge's shape do count, as do most pairs with v_O at +2. Such states weren't searched in full. A state's energy is its cell's less the perfect cell's, with its electrons exchanged at the valence band's top and no reservoir for its atoms. Its nearest atoms are in Å from its middle. An atom's moment is the spin in its share of the cell, which can be a neighbour's dangling bond's. A small v is a vacancy.", "notes_with_values_in_HSE06_unless_they_name_another_method": ["Some of these results are doubtful; see the notes after them."], "band_gap_eV": {"HSE06": 5.7, "PBE0": 6.45, "r2SCAN": 4.44}, "binding_energies": {"at_fixed_charge": [{"reaction": "Si_Sc(+1) + v_Sc(+2) → Si_Sc–v_Sc(+3)", "binding_eV": {"HSE06": 0.87, "PBE0": 0.87, "r2SCAN": 0.83, "r2SCAN_in_the_large_cell": 0.84}}, {"reaction": "Si_Sc(+1) + v_Sc(+1) → Si_Sc–v_Sc(+2)", "binding_eV": {"HSE06": 0.99, "PBE0": 0.99, "r2SCAN": 0.89, "r2SCAN_in_the_large_cell": 0.88}}, {"reaction": "Si_Sc(+1) + v_Sc(0) → Si_Sc–v_Sc(+1)", "binding_eV": {"HSE06": 1.1, "PBE0": 1.11, "r2SCAN": 1.07, "r2SCAN_in_the_large_cell": 1.03}}, {"reaction": "Si_Sc(+1) + v_Sc(-3) → Si_Sc–v_Sc(-2)", "binding_eV": {"HSE06": 1.03, "PBE0": 1.03, "r2SCAN": 1.0, "r2SCAN_in_the_large_cell": 0.97}}, {"reaction": "Si_Sc(-1) + v_Sc(-3) → Si_Sc–v_Sc(-4)", "binding_eV": {"HSE06": -0.09, "PBE0": -0.09, "r2SCAN": -0.07, "r2SCAN_in_the_large_cell": -0.04}}], "by_fermi_level_in_HSE06": [{"fermi_level": "the host's own trapped hole's", "reaction": "Si_Sc(+1) + v_Sc(+2) → Si_Sc–v_Sc(+3)", "doubt": "Undecided, since in HSE06 it would move by -0.7 eV with the rearranged states that aren't counted.", "binding_eV": {"HSE06": 0.87}}, {"fermi_level": "mid-gap", "reaction": "Si_Sc(+1) + v_Sc(-3) → Si_Sc–v_Sc(-2)", "binding_eV": {"HSE06": 1.03}}, {"fermi_level": "the conduction band's bottom", "reaction": "Si_Sc(-1) + v_Sc(-3) → Si_Sc–v_Sc(-4)", "binding_eV": {"HSE06": -0.09}}], "between_neutral_defects_in_HSE06": {"binding_eV": {"HSE06": 4.57}, "with_their_carriers_in_the_crystal": []}, "further_apart_in_r2SCAN": {"charge": -2, "about": "Some pairings beyond nearest neighbours, on the nearest pair's kinds of site, each relaxed once at its spin, with no search. A negative energy means that it's bound more strongly.", "pairings": [{"sites_apart_Å": 4.92, "energy_above_the_nearest_pair_eV": {"r2SCAN": 0.6}}, {"sites_apart_Å": 4.92, "energy_above_the_nearest_pair_eV": {"r2SCAN": 0.64}}, {"sites_apart_Å": 4.97, "energy_above_the_nearest_pair_eV": {"r2SCAN": 0.62}}, {"sites_apart_Å": 4.97, "energy_above_the_nearest_pair_eV": {"r2SCAN": 0.86}}]}}, "stable_charges_in_HSE06": [3, 2, 1, -2, -4], "charge_transition_levels": [{"transition": "(+3/+2)", "above_valence_band_eV": {"HSE06": 0.57, "PBE0": 0.95, "r2SCAN": -0.04, "r2SCAN_in_the_large_cell": -0.01}, "below_conduction_band_in_HSE06_eV": 5.13}, {"transition": "(+2/+1)", "above_valence_band_eV": {"HSE06": 0.78, "PBE0": 1.16, "r2SCAN": 0.06, "r2SCAN_in_the_large_cell": 0.1}, "below_conduction_band_in_HSE06_eV": 4.91}, {"transition": "(+1/-2)", "above_valence_band_eV": {"HSE06": 1.8, "PBE0": 2.18, "r2SCAN": 0.99, "r2SCAN_in_the_large_cell": 0.99}, "below_conduction_band_in_HSE06_eV": 3.9}, {"transition": "(-2/-4)", "above_valence_band_eV": {"HSE06": 5.64, "PBE0": 6.03, "r2SCAN": 4.84, "r2SCAN_in_the_large_cell": 4.81}, "below_conduction_band_in_HSE06_eV": 0.06}], "levels_of_metastable_charges_between": [{"transition": "(+1/0)", "above_valence_band_eV": {"HSE06": 1.88, "r2SCAN": 1.1}, "below_conduction_band_in_HSE06_eV": 3.81}, {"transition": "(0/-1)", "above_valence_band_eV": {"HSE06": 2.04, "r2SCAN": 1.09}, "below_conduction_band_in_HSE06_eV": 3.65}, {"transition": "(-1/-2)", "above_valence_band_eV": {"HSE06": 1.47, "r2SCAN": 0.78}, "below_conduction_band_in_HSE06_eV": 4.23}, {"transition": "(-3/-4)", "above_valence_band_eV": {"HSE06": 5.54, "r2SCAN": 4.85}, "below_conduction_band_in_HSE06_eV": 0.16}], "parts_alone": {"Si_Sc": {"stable_charges_in_HSE06": [1, -1], "charge_transition_levels": [{"transition": "(+1/-1)", "above_valence_band_eV": {"HSE06": 5.08, "PBE0": 5.47, "r2SCAN": 4.31, "r2SCAN_in_the_large_cell": 4.31}, "below_conduction_band_in_HSE06_eV": 0.61}], "levels_of_metastable_charges_between": [{"transition": "(+1/0)", "above_valence_band_eV": {"HSE06": 5.36, "PBE0": 5.74, "r2SCAN": 4.43, "r2SCAN_in_the_large_cell": 4.43}, "below_conduction_band_in_HSE06_eV": 0.34}, {"transition": "(0/-1)", "above_valence_band_eV": {"HSE06": 4.81, "PBE0": 5.19, "r2SCAN": 4.19, "r2SCAN_in_the_large_cell": 4.18}, "below_conduction_band_in_HSE06_eV": 0.89}]}, "v_Sc": {"stable_charges_in_HSE06": [2, 1, 0, -3], "charge_transition_levels": [{"transition": "(+2/+1)", "above_valence_band_eV": {"HSE06": 0.69, "PBE0": 1.07, "r2SCAN": 0.02, "r2SCAN_in_the_large_cell": 0.03}, "below_conduction_band_in_HSE06_eV": 5.01}, {"transition": "(+1/0)", "above_valence_band_eV": {"HSE06": 0.89, "PBE0": 1.27, "r2SCAN": 0.24, "r2SCAN_in_the_large_cell": 0.25}, "below_conduction_band_in_HSE06_eV": 4.8}, {"transition": "(0/-3)", "above_valence_band_eV": {"HSE06": 1.77, "PBE0": 2.15, "r2SCAN": 0.96, "r2SCAN_in_the_large_cell": 0.98}, "below_conduction_band_in_HSE06_eV": 3.92}], "levels_of_metastable_charges_between": [{"transition": "(0/-1)", "above_valence_band_eV": {"HSE06": 2.01, "PBE0": 2.39, "r2SCAN": 1.21, "r2SCAN_in_the_large_cell": 1.21}, "below_conduction_band_in_HSE06_eV": 3.69}, {"transition": "(-1/-2)", "above_valence_band_eV": {"HSE06": 1.84, "PBE0": 2.22, "r2SCAN": 0.92, "r2SCAN_in_the_large_cell": 0.94}, "below_conduction_band_in_HSE06_eV": 3.85}, {"transition": "(-2/-3)", "above_valence_band_eV": {"HSE06": 1.47, "PBE0": 1.85, "r2SCAN": 0.76, "r2SCAN_in_the_large_cell": 0.78}, "below_conduction_band_in_HSE06_eV": 4.23}]}}, "states": [{"method": "HSE06", "charge": 3, "stable_for_fermi_levels_eV": [0.0, 0.57], "net_spin_μB": 1, "structure": "One Si lies 0.31 Å from a 6-fold site of Sc, with 4 O at 1.64 to 1.67 Å. A 6-fold site of Sc is empty, 3.43 Å from the Si. Of the host's other atoms, these have drawn together: O–O from 2.84 to 1.30 Å. Of the host's other atoms, these have drawn apart: O–Sc from 2.08 to 2.73 Å and Sc–O from 2.16 to 2.91 Å. Its largest moments, in μB, are -0.85 on O, 0.80 on O, 0.52 on O and 0.42 on O. With opposed moments it may be a broken-symmetry stand-in, in which case the true spin state and the gaps to other spins may differ.", "energy_eV": {"HSE06": 3646.845}, "of_which_Kumagai_Oba_correction_eV": 0.15, "nearest_atoms": ["Si 1.21 0.15 1.20", "O 0.33 -0.98 0.43", "O 0.29 1.15 2.17", "O 2.18 -0.71 2.25", "O 2.09 1.20 0.25", "O -0.85 1.56 -0.88", "O -1.82 1.55 -1.75", "O -2.88 -0.99 0.16", "O -2.43 -1.37 -2.76", "O 0.48 -1.01 -2.63", "O 2.92 -1.14 -0.43"], "next_state_found": {"method": "HSE06", "higher_by_eV": {"HSE06": 0.01}, "net_spin_μB": 3, "structure": "One Si lies 0.31 Å from a 6-fold site of Sc, with 4 O at 1.64 to 1.67 Å. A 6-fold site of Sc is empty, 3.43 Å from the Si. Of the host's other atoms, these have drawn together: O–O from 2.84 to 1.30 Å. Of the host's other atoms, these have drawn apart: O–Sc from 2.08 to 2.73 Å and Sc–O from 2.16 to 2.92 Å. Its largest moments, in μB, are 0.86 on O, 0.80 on O, 0.52 on O and 0.43 on O."}}, {"method": "HSE06", "charge": 2, "stable_for_fermi_levels_eV": [0.57, 0.78], "net_spin_μB": 2, "structure": "One Si lies 0.31 Å from a 6-fold site of Sc, with 4 O at 1.63 to 1.67 Å. A 6-fold site of Sc is empty, 3.44 Å from the Si. Of the host's other atoms, these have drawn together: O–O from 2.84 to 1.30 Å. Of the host's other atoms, these have drawn apart: O–Sc from 2.08 to 2.75 Å and Sc–O from 2.16 to 2.94 Å. Its largest moments, in μB, are 0.80 on O, 0.50 on O and 0.45 on O.", "energy_eV": {"HSE06": 3647.411}, "of_which_Kumagai_Oba_correction_eV": -0.113, "nearest_atoms": ["Si 1.21 0.15 1.21", "O 0.33 -0.98 0.43", "O 0.29 1.14 2.17", "O 2.18 -0.71 2.26", "O 2.10 1.20 0.26", "O -0.83 1.58 -0.86", "O -1.80 1.59 -1.72", "O -2.48 -1.33 -2.73", "O -2.90 -1.00 0.22", "O 0.51 -1.01 -2.63", "O 2.91 -1.13 -0.43"]}, {"method": "HSE06", "charge": 1, "stable_for_fermi_levels_eV": [0.78, 1.8], "net_spin_μB": 1, "structure": "One Si lies 0.30 Å from a 6-fold site of Sc, with 4 O at 1.64 to 1.69 Å. A 6-fold site of Sc is empty, 3.43 Å from the Si. Of the host's other atoms, these have drawn together: O–O from 2.84 to 1.30 Å. Of the host's other atoms, these have drawn apart: Sc–O from 2.16 to 2.94 Å. Its largest moments, in μB, are 0.50 on O and 0.44 on O.", "energy_eV": {"HSE06": 3648.192}, "of_which_Kumagai_Oba_correction_eV": -0.152, "nearest_atoms": ["Si 1.21 0.15 1.20", "O 0.23 -0.95 0.49", "O 2.15 -0.69 2.30", "O 2.04 1.30 0.30", "O 0.29 1.16 2.20", "O -0.83 1.58 -0.85", "O -1.80 1.59 -1.72", "O -2.49 -1.33 -2.72", "O -2.92 -1.00 0.22", "O 0.52 -1.01 -2.61", "O 2.82 -1.14 -0.35"], "next_state_found": {"method": "HSE06", "higher_by_eV": {"HSE06": 0.88}, "net_spin_μB": 1, "structure": "One Si lies 0.30 Å from a 6-fold site of Sc, with 4 O at 1.64 to 1.69 Å. A 6-fold site of Sc is empty, 3.42 Å from the Si. Of the host's other atoms, these have drawn together: O–O from 2.84 to 1.45 Å. Its largest moments, in μB, are 0.81 on O."}}, {"method": "HSE06", "charge": 0, "stable_for_fermi_levels_eV": null, "net_spin_μB": 0, "structure": "One Si lies 0.31 Å from a 6-fold site of Sc, with 4 O at 1.64 to 1.69 Å. A 6-fold site of Sc is empty, 3.42 Å from the Si. Of the host's other atoms, these have drawn together: O–O from 2.84 to 1.45 Å. Of the host's other atoms, these have drawn apart: O–Sc from 2.08 to 2.71 Å and Sc–O from 2.16 to 2.82 Å.", "energy_eV": {"HSE06": 3650.075}, "of_which_Kumagai_Oba_correction_eV": 0}, {"method": "HSE06", "charge": -1, "stable_for_fermi_levels_eV": null, "net_spin_μB": 1, "structure": "One Si lies on a 6-fold site of Sc, with 4 O at 1.63 to 1.69 Å. A 6-fold site of Sc is empty, 3.81 Å from the Si. Its largest moments, in μB, are 0.87 on O.", "energy_eV": {"HSE06": 3652.12}, "of_which_Kumagai_Oba_correction_eV": 0.335}, {"method": "HSE06", "charge": -2, "stable_for_fermi_levels_eV": [1.8, 5.64], "net_spin_μB": 0, "structure": "One Si lies on a 6-fold site of Sc, with 4 O at 1.63 to 1.69 Å. A 6-fold site of Sc is empty, 3.81 Å from the Si.", "energy_eV": {"HSE06": 3653.589}, "of_which_Kumagai_Oba_correction_eV": 0.848, "nearest_atoms": ["Si -0.04 -1.44 -1.25", "O -0.95 -0.54 -0.24", "O 1.03 -0.53 -2.18", "O 1.04 -2.30 -0.29", "O -0.81 -2.45 -2.36", "O 1.16 -0.18 2.29", "O -1.22 2.63 -0.29", "O 1.31 2.74 2.82", "O 1.77 2.33 -0.18", "O -1.70 2.33 2.70", "O -1.62 -3.06 0.17", "O -1.62 0.24 -2.63"], "next_state_found": {"method": "HSE06", "higher_by_eV": {"HSE06": 0.13}, "net_spin_μB": 0, "structure": "One Si lies on a 6-fold site of Sc, with 5 O at 1.69 to 1.86 Å. A 6-fold site of Sc is empty, 3.29 Å from the Si."}}, {"method": "HSE06", "charge": -3, "stable_for_fermi_levels_eV": null, "net_spin_μB": 1, "structure": "One Si lies 0.31 Å from a 6-fold site of Sc, with 4 O at 1.63 to 1.68 Å. A 6-fold site of Sc is empty, 3.76 Å from the Si. Its largest moments, in μB, are 0.28 on Sc and 0.24 on Sc.", "energy_eV": {"HSE06": 3659.329}, "of_which_Kumagai_Oba_correction_eV": 1.479}, {"method": "HSE06", "charge": -4, "stable_for_fermi_levels_eV": [5.64, 5.7], "net_spin_μB": 0, "structure": "One Si lies between the sites, with 3 O at 1.65 to 1.75 Å and 2 Sc at 2.70 to 2.73 Å. A 6-fold site of Sc is empty, 2.65 Å from the Si. A 6-fold site of Sc is empty, 1.35 Å from the Si. The two empty sites are 3.74 Å apart.", "energy_eV": {"HSE06": 3664.869}, "of_which_Kumagai_Oba_correction_eV": 2.43, "nearest_atoms": ["Si 0.38 0.28 0.44", "O 0.10 -0.06 -1.15", "O 2.07 -0.10 0.59", "O -0.26 1.86 0.84", "O -0.30 -3.09 -1.61", "O -3.00 -2.96 0.93", "O -2.59 0.04 1.19", "O 2.77 2.16 -1.67", "O -2.84 -0.39 -1.81", "O 2.39 2.58 1.34", "O -0.01 -2.77 1.40", "O -0.27 2.62 -1.84", "Sc 1.27 -1.52 2.23", "Sc -1.31 0.72 2.53"], "next_state_found": {"method": "HSE06", "higher_by_eV": {"HSE06": 0.2}, "net_spin_μB": 0, "structure": "One Si lies between the sites, with 3 O at 1.65 to 1.72 Å and 2 Sc at 2.67 to 2.70 Å. A 6-fold site of Sc is empty, 1.28 Å from the Si. A 6-fold site of Sc is empty, 2.89 Å from the Si. The two empty sites are 3.75 Å apart."}}, {"method": "HSE06", "charge": -5, "stable_for_fermi_levels_eV": null, "net_spin_μB": 1, "structure": "One Si lies between the sites, with 2 O at 1.63 to 1.69 Å and 1 Sc at 2.59 Å. A 6-fold site of Sc is empty, 2.43 Å from the Si. A 6-fold site of Sc is empty, 1.65 Å from the Si. The two empty sites are 3.74 Å apart. Its largest moments, in μB, are 0.37 on Si and 0.10 on Sc.", "energy_eV": {"HSE06": 3671.303}, "of_which_Kumagai_Oba_correction_eV": 3.498}, {"method": "HSE06", "charge": -6, "stable_for_fermi_levels_eV": null, "net_spin_μB": 0, "structure": "One Si lies between the sites, with 2 O at 1.65 to 1.73 Å and 1 Sc at 2.49 Å. A 6-fold site of Sc is empty, 2.38 Å from the Si. A 6-fold site of Sc is empty, 1.78 Å from the Si. The two empty sites are 3.74 Å apart.", "energy_eV": {"HSE06": 3677.281}, "of_which_Kumagai_Oba_correction_eV": 4.739}], "search": {"charges_tried": [-6, -5, -4, -3, -2, -1, 0, 1, 2, 3, 4], "r2SCAN_relaxations_in_the_small_cell": 656, "r2SCAN_relaxations_in_the_main_cell": 102, "HSE06_relaxations": 60}, "host_crystal": {"lattice": "relaxed in r²SCAN", "primitive_cell_Å": ["4.9176 4.9176 4.9176", "4.9176 -4.9176 -4.9176", "-4.9176 4.9176 -4.9176"], "atoms_Å": ["Sc 0.0000 0.0000 0.0000", "Sc 0.0000 4.9176 0.0000", "Sc 0.0000 0.0000 -4.9176", "Sc 4.9176 0.0000 0.0000", "Sc -2.1054 4.9176 -2.4588", "Sc 7.0231 0.0000 -2.4588", "Sc 2.1054 0.0000 -2.4588", "Sc 2.8122 4.9176 -2.4588", "Sc 2.4588 2.8122 0.0000", "Sc 2.4588 2.1054 -4.9176", "Sc 7.3764 2.1054 0.0000", "Sc -2.4588 2.8122 -4.9176", "Sc 0.0000 2.4588 -7.0231", "Sc 4.9176 2.4588 2.1054", "Sc 4.9176 2.4588 -2.8122", "Sc 0.0000 2.4588 -2.1054", "O 0.9392 1.3915 -3.6275", "O 3.9784 3.5261 -1.2901", "O -0.9392 3.5261 -3.6275", "O 5.8568 1.3915 -1.2901", "O 0.9392 8.4438 -1.2901", "O 3.9784 -3.5261 -3.6275", "O -0.9392 6.3091 -1.2901", "O 5.8568 -1.3915 -3.6275", "O 1.2901 5.8568 -3.5261", "O 3.6275 -0.9392 -1.3915", "O 1.2901 3.9784 -1.3915", "O 3.6275 0.9392 -3.5261", "O 3.6275 5.8568 3.5261", "O 1.2901 -0.9392 -8.4438", "O 3.6275 3.9784 1.3915", "O 1.2901 0.9392 -6.3091", "O 1.3915 6.2077 0.9392", "O 3.5261 -1.2901 -5.8568", "O 3.5261 6.2077 -0.9392", "O 1.3915 -1.2901 -3.9784", "O 3.5261 3.6275 -3.9784", "O 1.3915 1.2901 -0.9392", "O 1.3915 3.6275 -5.8568", "O 3.5261 1.2901 0.9392"], "static_permittivity_in_r2SCAN_xx_yy_zz": [15.6, 15.6, 15.6], "supercells": {"small": {"atoms": 80, "nearest_image_Å": 9.8}, "main": {"atoms": 160, "nearest_image_Å": 13.9, "matrix": [[1, 2, 1], [-2, -1, -1], [-1, 0, 1]], "k_point": [-0.02, -0.23, 0.5]}, "large": {"atoms": 320, "nearest_image_Å": 17}}}, "notes_on_the_results": {"notes_with_values_in_HSE06_unless_they_name_another_method": ["Si_Sc–v_Sc(+3) has another spin within 0.1 eV, so its spin is undecided.", "Si_Sc–v_Sc(+3) has more bonds between the host's anions than at -2, so its further holes may be held by the rearranged host as much as by the defect.", "Si_Sc–v_Sc(+2) has more bonds between the host's anions than at -2, so its further holes may be held by the rearranged host as much as by the defect.", "Si_Sc–v_Sc(+1) has more bonds between the host's anions than at -2, so its further holes may be held by the rearranged host as much as by the defect.", "v_Sc(+2) has another spin within 0.1 eV, so its spin is undecided.", "v_Sc(+2) has more bonds between the host's anions than at -3, so its further holes may be held by the rearranged host as much as by the defect.", "v_Sc(+1) has another spin within 0.1 eV, so its spin is undecided.", "v_Sc(+1) has more bonds between the host's anions than at -3, so its further holes may be held by the rearranged host as much as by the defect.", "The search of v_Sc(+2) was cut short, or few of its relaxations ended as this defect, so a lower state may be missing.", "v_Sc(+3) has a state in which atoms of the host have joined or left their sites to take the further holes, which isn't counted. It would lie under the less positive charges for a Fermi level below 0.80 eV.", "In HSE06 the host traps a hole by itself, 0.19 eV from the band's edge, so a further one that a defect holds no more than 0.05 eV deeper isn't counted."]}, "run_times": ["search of many r²SCAN relaxations, four at a time, in the small cell, 16 runs (79 to 80 atoms): 877 to 3,374 s each on 16 vCPUs (AMD EPYC, Intel Xeon).", "r²SCAN relaxation, in the main cell, 107 runs: 52 to 3,297 s each on 8 vCPUs (AMD EPYC, Intel Xeon).", "HSE06 band edges, in the primitive cell (40 atoms): 11 s on 32 vCPUs (AMD EPYC).", "r²SCAN band edges, in the primitive cell, 2 runs (40 atoms): 11 to 17 s each on 32 vCPUs (AMD EPYC).", "HSE06 relaxation, in the main cell, 61 runs: 6 to 26 s each on one H100.", "r²SCAN relaxation, in the large cell, 6 runs: 5 to 13 s each on one H100.", "PBE0 relaxation, in the main cell, 6 runs: 6 to 11 s each on one H100.", "PBE0 band edges, in the primitive cell (40 atoms): 13 s on 32 vCPUs (AMD EPYC)."]}